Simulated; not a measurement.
{"formula": "Sc2IrGa5", "space_group": "I4/mmm", "property": "optical response and colour of a metal", "method": {"name": "r²SCAN", "program": "dft", "known_error": "In our tests on 21 metals, its reflectance near 633 nm missed the measured one by 4 percentage points in the median, but by 19 to 28 in copper, TiN and AuAl₂, and in an earlier test by 38 in VN."}, "notes": ["The spectrum is that of independent particles, without local fields or spin–orbit coupling. The free electrons' damping isn't calculated, but taken as 0.1 eV. The transitions between bands are smeared by 0.1 eV, and their lifetimes, which would smooth peaks and dips, are left out.", "A reflectance is a flat surface's at normal incidence, and the colour is that of its mirror reflection in daylight. They and ε are means over polarisations. The film is free-standing and has that mean ε, and the sunlight is AM1.5G. The sphere is far smaller than the wavelength, and a value for a range is a mean over photon energy.", "The lowest plasmon is taken as the first energy at which ε₁ rises through zero with an ε₂ under 2, or under 5 if that zero is sharp. The strongest peak of energy loss can lie far higher. Over 8 eV ε₁ often grazes zero, so the plasmon can be many eV wide, and another zero could have counted. Its energy hasn't been tested against measurement."], "values": {"unscreened_plasma_energy_of_free_electrons_eV": 5.76, "least_unscreened_plasma_energy_over_polarisations_eV": 5.38, "polarisation_of_plasmon_and_onset": "none, as they are those of the mean ε", "lowest_plasmon_eV": 14.83, "interband_onset_eV": null, "reflectance_percent": {"450 nm": 59, "550 nm": 57, "633 nm": 58, "650 nm": 58}, "permittivity_at_633_nm": {"ε1": -1.4, "ε2": 24}, "interband_ε2": {"0.5 eV": 73, "0.75 eV": 50, "1 eV": 35, "1.25 eV": 24, "1.5 eV": 25, "2 eV": 24, "3 eV": 16, "5 eV": 9.2}, "plasmonic_quality_−ε1/ε2_at_633_nm": 0.06, "colour_CIELAB": {"L*": 81, "a*": -1, "b*": -1, "C*": 1}, "sunlight_absorbed_by_an_opaque_piece_percent": 36, "daylight_through_a_10_nm_film_percent": 18, "width_of_hyperbolic_range_eV": 0.0, "absorption_of_a_small_sphere_in_water_um2_per_um3": {"400 to 700 nm": 13, "700 to 1350 nm": 4.9}, "mean_interband_ε2_from_800_to_2500_nm": 38}, "structure": {"cell": {"a": 5.654, "c": 8.107}, "sites": [["Sc", "4c", 0, 0.5, 0], ["Ir", "2a", 0, 0, 0], ["Ga", "2b", 0, 0, 0.5], ["Ga", "8f", 0.25, 0.25, 0.25]], "relaxed_in": "r²SCAN", "starting_structure": "a calculated one from the Alexandria database"}, "ground_state": {"method": "r²SCAN", "program": "dft", "energy_above_hull_meV_per_atom": 129, "magnetic_order": "none"}, "notes_on_the_results": {"notes": ["The free electrons' plasma energy is 5.76 eV (5.9 across c and 5.4 along c). With the transitions between bands, the lowest plasmon lies at 14.83 eV, where the mean ε₁ rises through zero and ε₂, with the free electrons' part, is 0.44.", "The mean ε₂ of the transitions between bands is already over 1 at 0.3 eV, the lowest energy that is looked at, so no onset is given. A clear window, in which it stays under 1 just above the plasmon, is looked for only where the plasmon lies under 5 eV.", "At 633 nm, by axis, ε is −5.9 + 25i across c and 7.8 + 23i along c. Depending on the polarisation, it reflects 62% across c and 52% along c, a contrast of 10 points.", "The absorption of a small sphere of it in water has no strong, clear peak between 0.5 and 5 eV, but rises to 55 μm² per μm³ by 5 eV. The sphere's plasmon needs ε₁ near −3.5 and a small ε₂.", "From 1.54 eV to 2.76 eV, ε₁ is negative for one polarisation and positive for another. But to count as hyperbolic it has to be larger in size than ε₂ in both, and no such range is 0.05 eV wide. Within that stretch it comes nearest at 1.92 eV, where ε is −6.1 + 25i across c and 7.7 + 21i along c."]}, "run_times": {"this_property": ["r²SCAN single point with independent-particle optics (8 atoms, 8×8×8 k-mesh, 109 bands, k·p interpolation between the k-points): 89 s on 4 vCPUs (Intel Xeon)."]}}